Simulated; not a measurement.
{"formula": "MgTe0.75Se0.25", "space_group": "P6_3mc", "property": "random alloy", "of": {"alloy": "MgTe1-xSex", "x": 0.25}, "method": {"name": "r²SCAN+rVV10 on a special quasirandom cell of 96 atoms, at 0 K and without the entropy of mixing; the gap is HSE06's without spin–orbit coupling, self-consistent on one k-point, plus what a dense mesh adds in the end members, and with degenerate band edges averaged", "program": "The DFT code, and icet 4.0 for the arrangement", "known_error": "In our tests on 14 alloys of tetrahedral semiconductors, the gap (with spin–orbit coupling, where that was calculated) was on average 0.2 eV narrower than the measured one (mostly at low temperature); outside the nitrides the bowing was on average 0.1 eV off, and usually too small; and six alloys' interaction parameters lay on average 0.03 eV from those fitted to phase diagrams, usually above."}, "notes": ["Among measured and predicted phases the hull is of MgTe (P6_3mc) and MgSe (Fm-3m), and lies 5 meV per atom below the end members in this structure, from which the mixing energy is taken.", "The distances are means over each shared site's 4 nearest atoms.", "The formation energy is relative to hcp Mg, trigonal Te and trigonal Se."], "caution": "Some of these results are doubtful; see the notes after them.", "values": {"band_gap_eV": 3.16, "band_gap_with_spin_orbit_eV": 2.93, "gap_type": "direct", "valence_top_at": "Γ", "conduction_bottom_at": "Γ", "bowing_at_this_x_eV": 1.57, "bowing_with_spin_orbit_eV": 1.64, "end_members_gaps_in_this_structure_eV": {"MgTe": 3.38, "MgSe": 3.68}, "mixing_energy_meV_per_atom": 11.5, "interaction_parameter_eV_per_shared_site": 0.123, "formation_energy_eV_per_atom": -1.124, "density_g_per_cm3": 3.69, "volume_Å3_per_atom": 31.41, "volume_above_vegards_law_percent": -0.2, "mean_nearest_neighbour_distances_Å": {"Mg–Te": 2.78, "Mg–Se": 2.6}}, "structure": {"cell": {"a": 4.468, "c": 7.265}, "sites": [["Mg", "2b", "1/3", "2/3", 0], [{"Te": 0.75, "Se": 0.25}, "2b", "1/3", "2/3", 0.3768]], "relaxed_in": "r²SCAN+rVV10", "starting_structure": "one between the relaxed MgTe and MgSe, both begun in the structure of MgTe, which is a measured one from the Crystallography Open Database"}, "ground_state": {"method": "r²SCAN+rVV10", "program": "dft", "energy_above_hull_meV_per_atom": 16}, "notes_on_the_results": {"notes": ["The gap with spin–orbit coupling is HSE06's, less the 0.23 eV that the coupling takes from r²SCAN+rVV10's gap in this cell.", "The structure is the supercell's average, in MgTe's symmetry, and the atoms lie up to 0.26 Å from its sites. A learned potential took the relaxation's first steps, and DFT finished it.", "Another structure of this formula, one from the Materials Project in space group P-4m2, lies 3 meV per atom above the crystal, which counts as a tie, and has nearly the same volume."]}, "run_times": {"this_property": ["r²SCAN+rVV10 single point, 3 runs (4 atoms): from 4 s (75 k-points) to 5 s (320 k-points) on 4 vCPUs (Intel Xeon 6975P-C), summing to 14 s.", "r²SCAN+rVV10 relaxation (4 atoms, 75 k-points, 4 steps): 7 s on 4 vCPUs (AMD EPYC 9R45).", "r²SCAN+rVV10 single point with band energies, 2 runs (4 atoms, 75 k-points): 4 s (bands at 3 k-points) and 14 s (bands at 60 k-points) on 4 vCPUs (Intel Xeon).", "r²SCAN+rVV10+SOC single point with band energies (4 atoms, 75 k-points, bands at 9 k-points): 8 s on 4 vCPUs (Intel Xeon 6975P-C).", "r²SCAN+rVV10+SOC single point with band energies (4 atoms, 75 k-points, with a search for the band edges over many further k-points): 5 s on 16 vCPUs (AMD EPYC).", "The learned potential PET-MAD, first guess at the structure, which DFT may not use (4 atoms): 12 s on 4 vCPUs (Intel Xeon).", "r²SCAN+rVV10 single point, 4 runs (4 atoms): from 5 s (486 k-points) to 7 s (144 k-points, spin-polarised) on 4 vCPUs (AMD EPYC), summing to 23 s.", "r²SCAN+rVV10 relaxation (4 atoms, 144 k-points, 4 steps): 7 s on 4 vCPUs (AMD EPYC).", "r²SCAN+rVV10 relaxation (96 atoms, 2×2×2 k-mesh, 4 steps): 2.5 min on 16 vCPUs (AMD EPYC).", "r²SCAN+rVV10 single point with band energies, 4 runs (4 atoms): from 4 s (24 k-points, bands at 4 k-points) to 7 s (144 k-points, bands at 64 k-points) on 4 vCPUs (AMD EPYC), summing to 20 s.", "r²SCAN+rVV10 single point with band energies (96 atoms, 1 k-point, bands at 1 k-point): 30 s on 16 vCPUs (AMD EPYC).", "The learned potential PET-MAD, relaxations of the shaken end members, with the choice of their supercell (96 atoms): 48 s on 4 vCPUs (Intel Xeon).", "HSE06 single point with band energies (4 atoms, 48 k-points, bands at 4 k-points): 11 s on 16 vCPUs (AMD EPYC).", "HSE06 single point with band energies, 3 runs (4 atoms, bands at 4 k-points): from 12 s (75 k-points) to 17 s (24 k-points) on 16 vCPUs (AMD EPYC), summing to 45 s.", "icet and the learned potential PET-MAD, search for a special quasirandom structure, and its relaxation to start DFT from (96 atoms): 43 s on 4 vCPUs (AMD EPYC).", "r²SCAN+rVV10+SOC single point with band energies, 2 runs (4 atoms, 24 k-points, bands at 4 k-points): 8 to 12 s each on 4 vCPUs (AMD EPYC).", "r²SCAN+rVV10+SOC single point with band energies (96 atoms, 1 k-point, bands at 1 k-point): 2.1 min on 16 vCPUs (AMD EPYC).", "HSE06 single point with unfolded bands (96 atoms, 1 k-point, bands at 1 k-point): 22 min on 32 vCPUs (AMD EPYC).", "Together these used 14 vCPU-hours.", "Of these, the runs added for a random alloy's supercell (methods run: r²SCAN+rVV10, a learned potential, HSE06, r²SCAN+rVV10+SOC) used 14 vCPU-hours.", "A calculation may also rest on runs that weren't added for it.", "Its runs, timed or not, include those on its pure end members."]}}